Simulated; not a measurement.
{"formula": "TiMo2GaC2", "space_group": "P6_3/mmc", "property": "optical response and colour of a metal", "method": {"name": "r²SCAN", "program": "dft", "known_error": "In our tests on 21 metals, its reflectance near 633 nm missed the measured one by 4 percentage points in the median, but by 19 to 28 in copper, TiN and AuAl₂, and in an earlier test by 38 in VN."}, "notes": ["The spectrum is that of independent particles, without local fields or spin–orbit coupling. The free electrons' damping isn't calculated, but taken as 0.1 eV. The transitions between bands are smeared by 0.1 eV, and their lifetimes, which would smooth peaks and dips, are left out.", "A reflectance is a flat surface's at normal incidence, and the colour is that of its mirror reflection in daylight. They and ε are means over polarisations. The film is free-standing and has that mean ε, and the sunlight is AM1.5G. The sphere is far smaller than the wavelength, and a value for a range is a mean over photon energy. The dip is the lowest clear local minimum from 390 to 750 nm, and its place is only rough.", "The lowest plasmon is taken as the first energy at which ε₁ rises through zero with an ε₂ under 2, or under 5 if that zero is sharp. The strongest peak of energy loss can lie far higher. Over 8 eV ε₁ often grazes zero, so the plasmon can be many eV wide, and another zero could have counted. Its energy hasn't been tested against measurement."], "values": {"unscreened_plasma_energy_of_free_electrons_eV": 3.36, "least_unscreened_plasma_energy_over_polarisations_eV": 2.09, "polarisation_of_plasmon_and_onset": "across c", "lowest_plasmon_eV": 22.73, "interband_onset_eV": null, "reflectance_percent": {"450 nm": 50, "550 nm": 47, "633 nm": 50, "650 nm": 49}, "permittivity_at_633_nm": {"ε1": 8.7, "ε2": 20}, "dip_in_reflectance": {"wavelength_nm": 520, "reflectance_percent": 46}, "interband_ε2": {"0.5 eV": 65, "0.75 eV": 23, "1 eV": 22, "1.25 eV": 29, "1.5 eV": 27, "2 eV": 20, "3 eV": 17, "5 eV": 13}, "colour_CIELAB": {"L*": 75, "a*": 3, "b*": -2, "C*": 3}, "sunlight_absorbed_by_an_opaque_piece_percent": 47, "daylight_through_a_10_nm_film_percent": 24, "width_of_hyperbolic_range_eV": 0.0, "absorption_of_a_small_sphere_in_water_um2_per_um3": {"400 to 700 nm": 10, "700 to 1350 nm": 4.5}, "mean_interband_ε2_from_800_to_2500_nm": 29}, "structure": {"cell": {"a": 2.996, "c": 18.567}, "sites": [["Ti", "2a", 0, 0, 0], ["Mo", "4f", "1/3", "2/3", 0.1346], ["Ga", "2b", 0, 0, 0.25], ["C", "4f", "1/3", "2/3", 0.5689]], "relaxed_in": "r²SCAN", "starting_structure": "a guess, made by putting other elements into another crystal's structure, and relaxing or resizing it with learned potentials"}, "ground_state": {"method": "r²SCAN", "program": "dft", "energy_above_hull_meV_per_atom": 0, "magnetic_order": "none"}, "notes_on_the_results": {"notes": ["The free electrons' plasma energy is 3.36 eV (3.8 across c and 2.1 along c). The plasmon is given for light polarised across c, where the crystal conducts best. That polarisation's ε₁ first rises through zero at 0.85 eV, but with an ε₂ of 23 that is too damped to count as a plasmon. The lowest zero that is sharp, or has little loss, is the plasmon at 22.73 eV.", "Up to 8 eV, the mean ε₂ of the transitions between bands has a local peak of 30 at 1.4 eV. For light polarised across c, the ε₂ of the transitions between bands is already over 1 at 0.3 eV, the lowest energy that is looked at, so no onset is given. A clear window, in which it stays under 1 just above the plasmon, is looked for only where the plasmon lies under 5 eV.", "The absorption of a small sphere of it in water has no strong, clear peak between 0.5 and 5 eV, but rises to 42 μm² per μm³ by 5 eV. The sphere's plasmon needs ε₁ near −3.5 and a small ε₂.", "From 0.3 eV, the lowest energy that is looked at, to 0.58 eV, ε₁ is negative for one polarisation and positive for another, and that is the widest of several such stretches. But to count as hyperbolic it has to be larger in size than ε₂ in both, and no such range is 0.05 eV wide. Within that stretch it comes nearest at 0.40 eV, where ε is −58 + 95i across c and 18 + 57i along c."]}, "run_times": {"this_property": ["r²SCAN single point with independent-particle optics (12 atoms, 675 k-points, 142 bands, k·p interpolation between the k-points): 93 s on 4 vCPUs (AMD EPYC)."]}}